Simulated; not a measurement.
{"material": "amorphous SiO₂/largely crystalline HfO₂ with an oxide layer of 75% Nb and 25% Mo", "family": "dipole layers between amorphous silica and largely crystalline hafnia", "design": {"dopant": "Mo", "codopant": "Nb", "share": 75}, "added_cations_1e14_per_cm2": {"Mo": 1.81, "Nb": 5.44}, "method": "Learned potentials made this structure. NEP89 quenched the two films, and PET-MAD relaxed them, and then, with every mass set to 25 u, melted the middle of the stack at 5000 K, held it at 3200 K for 4.5 ps, cooled it to 1400 K in 9 ps and then to 100 K, and relaxed it. r²SCAN at 500 eV (PAW, Γ point, dipole correction) then relaxed it for up to 12 steps, towards 0.12 eV/Å. Atoms tagged 0 stayed where the potentials put them, and those tagged 2 moved as one body. The undoped stacks' and crystalline oxides' values were calculated beforehand in the DFT code, with the same PAW files. A threshold shift is the vacuum step of a blank, which is the same stack with a layer of HfO₂, less this stack's.", "check_against_measurements": "This method missed its check: for six elements, differences between mean shifts were 0.32 V off, where 0.25 was allowed and predicting no change gives 0.44. That supports a large change's direction, and not its size. The other quantities are unchecked. No measured shift was compared for Mo. No measured shift was compared for Nb.", "limits": "There is no silicon channel, gate metal or fixed charge, and the layer was put at the interface by hand. The potentials have no explicit long-range electrostatics. PET-MAD's energies favour large dipoles more than r²SCAN's do, so it probably exaggerates differences between layers. The slab's free faces can set its gap. The melt's height is fixed by an assumed volume for each oxide, which the added thickness mostly repeats.", "note": "This is one small glass. Its step scatters from glass to glass by 0.6 to 1.2 V, depending on the layer, so only the mean of many is a prediction. A state's shares are as the DFT code divides it among the atoms, and another division would give other shares.", "zero_of_the_shifts": "The blank only adds HfO₂ to HfO₂, which should shift nothing, yet its vacuum step lies 0.26 ± 0.05 V from that of the stack with no layer, for an unknown cause. So the zero of these shifts is unsure by about that much, and those from the blank were mostly more negative than the measured ones. This layer's mean shift is negative from the blank and positive from the stack with no layer, so the calculation doesn't show which way it moves a threshold.", "threshold_shift_of_all_cells_V": {"mean": -0.178, "standard_error": 0.065, "cells": 124, "mean_from_the_stack_with_no_layer": 0.084}, "r2SCAN": {"vacuum_step_hafnia_less_silica_eV": -1.444, "slab_gap_eV": 2.499, "highest_filled_state_shares": {"Si": 0.0, "O": 0.93, "Hf": 0.04, "Nb": 0.02, "Mo": 0.01}, "lowest_empty_state_shares": {"Si": 0.01, "O": 0.38, "Hf": 0.01, "Nb": 0.14, "Mo": 0.46}, "threshold_shift_V": -0.351, "largest_force_left_eV_per_angstrom": 0.067, "dopants": {"Mo": {"effective_coordination_number": 4.4, "oxygen_bond_angstrom": 1.814, "share_of_its_oxygens_on_Si": 0.22, "share_of_its_oxygens_on_Hf": 0.33}, "Nb": {"effective_coordination_number": 4.72, "oxygen_bond_angstrom": 1.913, "share_of_its_oxygens_on_Si": 0.31, "share_of_its_oxygens_on_Hf": 0.42}}, "Si_O_Si_bridges": 42, "oxygens_on_one_Si": 12, "O_O_bonds": 0}, "structure_from_the_learned_potentials": {"cell_angstrom": [10.5, 10.5, 30.0], "elements": "Si O O Si O O Si O O O O O O O O O O O Si Si O Si O O O O Si Si O O Si O O Si Si O Si O Si Si O O O O Si Si O O O O O O O Si Si O O O Si Si Si O O Si O O O Si O O O Si O O O O Hf O O O O Hf O O O O Hf O O O O O O Hf O Hf O O Hf O O O O Hf Hf Hf Hf Hf O Hf Hf Hf Hf O Hf Hf Hf O Hf O O O O Hf O Hf O O O O O O O O O O Hf O O Hf O Hf O O Nb O O O O O Mo O O O O O Nb O O O O Nb O O O Nb Nb O O Mo Nb O O", "tags": "00100110100011011001000010011011101100100111100001101101110010010111010111121121111211222212122221221222112121112122112211122111221212221122211211111111111111111111111111111", "positions_angstrom": [[9.808, 4.388, 6.103], [6.827, 3.411, 7.896], [9.228, 3.43, 15.852], [0.954, 9.727, 6.55], [6.502, 7.398, 5.554], [5.504, 2.859, 16.81], [2.956, 4.472, 9.238], [2.878, 5.903, 8.458], [8.579, 7.518, 9.881], [0.759, 0.532, 5.564], [5.803, 4.938, 6.106], [9.678, 7.114, 7.558], [9.822, 7.363, 14.746], [4.115, 0.143, 11.754], [9.866, 4.404, 7.717], [3.054, 8.39, 9.211], [10.214, 1.001, 12.099], [4.779, 7.23, 7.391], [6.358, 0.833, 6.538], [9.337, 1.586, 10.87], [8.28, 4.0, 5.708], [10.03, 7.358, 5.995], [0.396, 3.266, 5.61], [7.738, 0.859, 7.437], [6.334, 4.039, 10.523], [0.888, 8.255, 5.869], [6.811, 3.658, 6.3], [9.876, 6.88, 10.635], [1.741, 9.94, 10.865], [4.859, 0.7, 7.254], [10.452, 4.098, 9.202], [0.865, 4.903, 15.361], [5.65, 2.323, 12.599], [3.263, 0.778, 7.688], [5.79, 3.29, 9.131], [3.194, 4.655, 10.845], [3.914, 7.117, 8.734], [10.159, 9.804, 7.572], [6.499, 2.55, 11.246], [6.037, 6.415, 6.749], [4.265, 3.652, 8.715], [0.407, 2.964, 13.693], [5.898, 1.818, 9.884], [1.536, 3.778, 9.022], [10.163, 3.993, 14.688], [0.844, 1.93, 6.415], [7.196, 6.24, 7.908], [6.655, 10.052, 5.557], [10.175, 5.834, 5.428], [2.159, 1.689, 12.059], [10.122, 5.374, 10.139], [2.39, 1.992, 6.978], [0.72, 7.675, 10.278], [2.8, 0.657, 10.923], [7.415, 8.677, 5.951], [2.967, 7.733, 11.743], [9.904, 2.878, 10.099], [3.128, 1.013, 9.349], [9.21, 0.554, 8.084], [8.287, 7.394, 8.326], [0.876, 1.54, 13.11], [6.299, 2.237, 5.693], [8.869, 8.301, 5.307], [2.107, 8.415, 10.546], [10.222, 1.77, 7.615], [9.526, 7.054, 12.186], [7.965, 2.035, 11.594], [9.032, 6.543, 13.618], [7.6, 8.695, 7.594], [9.09, 0.482, 9.698], [2.43, 9.941, 7.218], [9.54, 7.95, 16.224], [3.174, 3.549, 14.767], [9.504, 7.474, 20.163], [2.405, 1.661, 17.193], [6.288, 9.053, 24.682], [4.614, 8.479, 20.801], [9.727, 4.794, 21.077], [2.789, 9.055, 24.684], [9.575, 10.279, 21.03], [2.616, 7.054, 15.78], [8.184, 8.778, 20.732], [7.411, 0.964, 15.37], [4.534, 6.65, 22.679], [0.98, 4.742, 19.183], [4.599, 5.609, 15.245], [4.532, 2.652, 24.256], [9.786, 6.614, 24.641], [1.036, 9.374, 22.87], [2.786, 3.801, 24.693], [9.655, 6.825, 17.357], [6.284, 1.359, 24.626], [6.224, 10.022, 21.009], [2.786, 10.49, 23.15], [1.028, 1.404, 22.671], [6.288, 10.49, 23.154], [4.532, 1.399, 22.67], [2.636, 5.724, 13.351], [9.787, 10.494, 23.156], [9.788, 9.057, 24.688], [9.772, 2.433, 20.23], [4.537, 9.372, 22.865], [8.036, 1.403, 22.674], [4.538, 7.906, 24.26], [2.842, 0.215, 19.145], [9.609, 0.73, 19.166], [1.034, 2.652, 24.26], [0.972, 3.463, 20.797], [6.281, 3.801, 24.683], [9.777, 5.916, 19.098], [7.97, 3.598, 20.622], [7.54, 2.532, 16.436], [8.039, 7.906, 24.261], [4.144, 6.65, 20.224], [6.284, 5.241, 23.159], [2.785, 5.241, 23.166], [5.993, 5.884, 19.303], [2.638, 9.73, 17.119], [1.037, 7.908, 24.265], [9.784, 1.362, 24.631], [4.659, 6.52, 17.853], [3.041, 9.891, 20.983], [6.357, 2.356, 20.677], [9.786, 5.244, 23.167], [8.039, 6.652, 22.678], [2.962, 5.472, 18.996], [9.987, 1.128, 17.043], [7.826, 2.039, 18.499], [8.037, 4.126, 22.873], [8.04, 9.375, 22.868], [2.784, 4.513, 21.038], [2.786, 6.613, 24.637], [6.93, 5.876, 16.502], [2.782, 1.359, 24.621], [1.035, 4.128, 22.878], [6.289, 6.61, 24.631], [6.387, 0.747, 19.283], [0.895, 0.027, 18.773], [4.532, 4.123, 22.868], [8.034, 2.655, 24.26], [9.784, 3.803, 24.693], [4.306, 2.92, 20.705], [2.383, 2.103, 20.261], [1.032, 6.655, 22.683], [6.547, 9.728, 15.879], [8.063, 8.678, 16.23], [1.121, 0.661, 14.498], [6.812, 3.857, 14.764], [6.037, 0.138, 17.388], [0.165, 9.105, 16.356], [2.612, 5.404, 15.051], [6.044, 9.894, 13.895], [8.044, 9.918, 19.06], [6.516, 7.638, 20.127], [7.443, 6.723, 13.911], [5.083, 8.54, 16.063], [4.931, 0.746, 13.372], [4.679, 4.226, 19.258], [9.343, 4.969, 13.705], [2.989, 4.454, 17.124], [4.103, 1.179, 14.908], [4.049, 6.128, 11.697], [4.493, 1.423, 19.267], [4.29, 9.128, 18.917], [7.96, 4.938, 19.049], [0.991, 0.284, 16.438], [3.572, 8.034, 17.283], [6.439, 4.955, 21.094], [4.838, 6.695, 10.026], [6.35, 5.537, 14.922], [3.695, 2.812, 16.408], [2.203, 7.209, 18.367], [5.335, 5.786, 12.845]]}, "structure_after_r2SCAN": {"cell_angstrom": [10.5, 10.5, 30.0], "elements": "Si O O Si O O Si O O O O O O O O O O O Si Si O Si O O O O Si Si O O Si O O Si Si O Si O Si Si O O O O Si Si O O O O O O O Si Si O O O Si Si Si O O Si O O O Si O O O Si O O O O Hf O O O O Hf O O O O Hf O O O O O O Hf O Hf O O Hf O O O O Hf Hf Hf Hf Hf O Hf Hf Hf Hf O Hf Hf Hf O Hf O O O O Hf O Hf O O O O O O O O O O Hf O O Hf O Hf O O Nb O O O O O Mo O O O O O Nb O O O O Nb O O O Nb Nb O O Mo Nb O O", "tags": "00100110100011011001000010011011101100100111100001101101110010010111010111121121111211222212122221221222112121112122112211122111221212221122211211111111111111111111111111111", "positions_angstrom": [[9.808, 4.388, 6.103], [6.827, 3.411, 7.896], [9.34, 3.502, 15.693], [0.954, 9.727, 6.55], [6.502, 7.398, 5.554], [5.677, 2.878, 16.585], [2.97, 4.483, 9.257], [2.878, 5.903, 8.458], [8.59, 7.538, 9.868], [0.759, 0.532, 5.564], [5.803, 4.938, 6.106], [9.678, 7.114, 7.558], [10.061, 7.429, 14.578], [4.126, 0.122, 11.684], [9.866, 4.404, 7.717], [3.089, 8.419, 9.178], [10.255, 1.02, 12.048], [4.779, 7.23, 7.391], [6.358, 0.833, 6.538], [9.346, 1.6, 10.847], [8.28, 4.0, 5.708], [10.03, 7.358, 5.995], [0.396, 3.266, 5.61], [7.738, 0.859, 7.437], [6.367, 4.07, 10.498], [0.888, 8.255, 5.869], [6.811, 3.658, 6.3], [9.924, 6.92, 10.563], [1.748, 9.957, 10.827], [4.859, 0.7, 7.254], [10.466, 4.112, 9.196], [0.966, 4.942, 15.24], [5.666, 2.37, 12.564], [3.263, 0.778, 7.688], [5.791, 3.308, 9.127], [3.257, 4.68, 10.845], [3.914, 7.117, 8.734], [10.159, 9.804, 7.572], [6.534, 2.591, 11.222], [6.037, 6.415, 6.749], [4.265, 3.652, 8.715], [0.5, 3.028, 13.547], [5.914, 1.841, 9.882], [1.549, 3.781, 9.044], [10.268, 4.062, 14.531], [0.844, 1.93, 6.415], [7.196, 6.24, 7.908], [6.655, 10.052, 5.557], [10.175, 5.834, 5.428], [2.204, 1.758, 11.922], [10.145, 5.396, 10.123], [2.39, 1.992, 6.978], [0.761, 7.693, 10.155], [2.819, 0.66, 10.866], [7.415, 8.677, 5.951], [2.984, 7.751, 11.692], [9.89, 2.897, 10.077], [3.153, 1.03, 9.318], [9.21, 0.554, 8.084], [8.287, 7.394, 8.326], [0.952, 1.595, 12.987], [6.299, 2.237, 5.693], [8.869, 8.301, 5.307], [2.13, 8.435, 10.498], [10.222, 1.77, 7.615], [9.606, 7.17, 12.1], [7.985, 2.049, 11.586], [9.164, 6.627, 13.524], [7.6, 8.695, 7.594], [9.082, 0.484, 9.694], [2.43, 9.941, 7.218], [9.756, 8.029, 16.038], [3.285, 3.561, 14.567], [9.755, 7.538, 19.908], [2.57, 1.76, 17.012], [6.524, 9.129, 24.372], [4.864, 8.528, 20.509], [9.96, 4.862, 20.79], [3.026, 9.132, 24.374], [9.799, 10.336, 20.736], [2.758, 7.098, 15.59], [8.414, 8.823, 20.439], [7.586, 1.008, 15.066], [4.77, 6.726, 22.37], [1.214, 4.798, 18.899], [4.731, 5.589, 15.124], [4.768, 2.728, 23.946], [10.022, 6.69, 24.331], [1.272, 9.451, 22.561], [3.022, 3.877, 24.384], [9.827, 6.878, 17.137], [6.52, 1.436, 24.317], [6.457, 10.069, 20.724], [3.022, 10.566, 22.841], [1.264, 1.48, 22.361], [6.524, 10.567, 22.844], [4.768, 1.476, 22.361], [2.759, 5.734, 13.256], [10.023, 10.57, 22.847], [10.024, 9.134, 24.379], [10.002, 2.506, 19.955], [4.773, 9.449, 22.555], [8.272, 1.48, 22.365], [4.774, 7.982, 23.951], [3.063, 0.296, 18.896], [9.81, 0.806, 18.902], [1.27, 2.728, 23.951], [1.211, 3.522, 20.506], [6.517, 3.877, 24.374], [10.018, 5.964, 18.857], [8.191, 3.664, 20.348], [7.678, 2.537, 16.203], [8.275, 7.983, 23.952], [4.398, 6.713, 19.942], [6.52, 5.317, 22.85], [3.021, 5.318, 22.857], [6.262, 5.94, 18.918], [2.871, 9.834, 16.878], [1.273, 7.984, 23.956], [10.02, 1.438, 24.322], [4.804, 6.597, 17.589], [3.264, 9.945, 20.705], [6.582, 2.409, 20.402], [10.022, 5.32, 22.858], [8.276, 6.728, 22.369], [3.189, 5.573, 18.749], [10.158, 1.199, 16.8], [8.023, 2.087, 18.247], [8.273, 4.202, 22.564], [8.276, 9.451, 22.559], [3.02, 4.594, 20.745], [3.022, 6.689, 24.327], [6.992, 5.901, 16.522], [3.018, 1.435, 24.312], [1.271, 4.204, 22.569], [6.525, 6.687, 24.322], [6.595, 0.789, 19.015], [1.107, 0.118, 18.512], [4.768, 4.2, 22.559], [8.27, 2.731, 23.951], [10.02, 3.879, 24.383], [4.565, 3.014, 20.403], [2.631, 2.178, 19.999], [1.268, 6.731, 22.373], [6.759, 9.768, 15.614], [8.29, 8.766, 16.025], [1.283, 0.713, 14.333], [6.984, 3.989, 14.615], [6.264, 0.193, 17.113], [0.394, 9.156, 16.206], [2.714, 5.415, 14.963], [6.17, 9.927, 13.66], [8.266, 9.973, 18.78], [6.756, 7.696, 19.783], [7.604, 6.846, 13.93], [5.296, 8.569, 15.807], [4.992, 0.747, 13.255], [4.913, 4.303, 18.936], [9.463, 5.05, 13.55], [3.152, 4.532, 16.874], [4.233, 1.171, 14.837], [4.116, 6.172, 11.69], [4.718, 1.498, 18.98], [4.53, 9.208, 18.642], [8.222, 4.975, 18.771], [1.18, 0.35, 16.26], [3.76, 8.121, 17.038], [6.659, 5.023, 20.767], [4.868, 6.712, 9.996], [6.477, 5.636, 14.872], [3.868, 2.842, 16.18], [2.398, 7.318, 18.151], [5.476, 5.951, 12.797]]}, "run_times": ["melt and quench of 2 cells with the learned potential PET-MAD, 64 runs (173 atoms): 2,499 to 8,274 s each on 4 vCPUs (AMD EPYC, Intel Xeon).", "r²SCAN relaxation, 127 runs (173 atoms): 129 to 1,338 s each on 16 vCPUs (AMD EPYC, Intel Xeon).", "HSE06 single point, 4 runs (173 atoms): 445 to 1,099 s each on 16 vCPUs (AMD EPYC, Intel Xeon)."]}